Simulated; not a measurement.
{"formula": "Ti3PS3", "space_group": "I4_132", "property": "orbital make-up of the electronic states", "method": {"name": "r²SCAN, with Löwdin's projections of the states", "program": "our DFT code", "known_error": "In our tests on 61 crystals, our DFT code and VASP agreed within 0.05 eV on a centre and 1 point on a share nine times in ten, but another choice of orbitals often changes a share by 10 to 60% of itself, and typically moves a centre by 0.1 eV, or by 0.3 for an early metal's d and 0.7 for a metal's p."}, "notes": ["Our DFT code projects the states on free atoms' orbitals, made orthogonal by Löwdin's method, and our own script averages over energy, so counts and shares are approximate.", "A shell's centre is the mean energy of the middle 80% of its filled states, over all its element's atoms, and its marks are the means around their 10% and 90% points. Its count includes its share of the bonds, so a formally empty shell has one too.", "Energies are from the Fermi level, and states are counted down to −17 eV. A shell may have gaps between its marks, so its centre is a mean and needn't be a level. Weight in a distant band can pull a mark far out, and the centre too.", "Densities of states are of both spins, and are converged to about 5%, except beside narrow peaks and in dips. Those at the Fermi level are averaged over about 0.1 eV, so beside a steep edge they take in its tail.", "The rest of the states lies in shells that aren't named, such as most elements' outer s, or in no orbital, as between the atoms. Most metals' empty p shells aren't projected on, so their neighbours' counts and shares take in part of that weight."], "structure": {"cell": {"a": 9.856}, "sites": [["Ti", "24g", 0.125, 0.1203, 0.3703], ["P", "8a", 0.125, 0.125, 0.125], ["S", "24h", 0.125, 0.3748, 0.8752]], "relaxed_in": "r²SCAN", "starting_structure": "a calculated one from the Alexandria database"}, "values": {"filled_shells": {"Ti 3d": {"electrons_per_atom": 2.8, "centre_eV": -3.25, "lower_mark_eV": null, "upper_mark_eV": -0.4}, "P 3p": {"electrons_per_atom": 3.8, "centre_eV": -4.49, "lower_mark_eV": -6.2, "upper_mark_eV": -2.7}, "S 3p": {"electrons_per_atom": 4.6, "centre_eV": -4.05, "lower_mark_eV": -5.8, "upper_mark_eV": -2.2}}, "states_at_the_fermi_level_per_eV_per_atom": 0.3, "mean_states_per_eV_per_atom_in_ranges_from_the_fermi_level": {"−1.5 to 0 eV": 0.29, "−0.3 to 0 eV": 0.39, "0 to 0.3 eV": 0.6, "0 to 1.5 eV": 1.18}, "shares_at_the_fermi_level_percent": {"Ti 3d": 83, "S 3p": 12, "P 3p": 1, "the rest": 4}, "states_at_the_fermi_level_per_eV_per_atom_of_its_element": {"Ti 3d": 0.58, "P 3p": 0.027, "S 3p": 0.081}}, "ground_state": {"method": "r²SCAN", "program": "our DFT code", "energy_above_hull_meV_per_atom": 51, "magnetic_order": "none"}, "notes_on_the_results": {"notes": ["Part of Ti 3d lies far down, among the s bands, which pull its lower mark down to −7.7 eV, so that isn't given as a value.", "Within 1.5 eV of the Fermi level the density of states, per eV and atom and averaged over about 0.1 eV, is highest (2.20) at the upper end of that range. Within 1.5 eV of the Fermi level it is lowest (0.086) at −1.45 eV."]}, "run_times": {"this_property": ["Our DFT code, r²SCAN single point with density of states (28 atoms, 5×5×5 k-mesh, 10×10×10 k-mesh for the density of states): 1.9 min on 16 vCPUs (Intel Xeon)."]}}